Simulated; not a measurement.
{"formula": "LiAsSe2", "space_group": "Cc", "property": "large polarons", "method": {"name": "r²SCAN, by Fröhlich's model and Feynman's solution of it, from the band masses, the Born charges and the vibrations at Γ", "program": "dft", "known_error": "In our tests on six simple semiconductors and halides, the electrons' coupling lay within 20% of the value that follows from measurements in five (listed by Devreese, arXiv:cond-mat/0004497) and was half of it in CuCl (whose measured phonon we took from memory), and holes, edges of d or f bands and compounds of Pb, Bi or Po weren't tested."}, "notes": ["Spin–orbit coupling is left out. Where an edge is made of the levels of As or Se, other than s levels, it can change that carrier's mass severalfold, and the other values change with the mass.", "Masses are in electron masses, at the polar phonons' energy from each band edge, and α is the Fröhlich coupling. The model leaves out short-range forces, which can trap a carrier whatever its α.", "Here k is in the reciprocal vectors of the cell that is given."], "caution": "Some of these results are doubtful; see the notes after them.", "values": {"electron_frohlich_coupling": 0.671, "electron_polaron_binding_meV": 20, "electron_polaron_mass_m_e": 0.41, "hole_frohlich_coupling": 0.695, "hole_polaron_binding_meV": 21, "hole_polaron_mass_m_e": 0.76, "mean_longitudinal_polar_phonon_meV": 30}, "structure": {"cell": {"a": 12.48, "b": 5.612, "c": 5.637, "beta": 112.72}, "sites": [["Li", "4a", 0, 0.2323, 0], ["As", "4a", 0.2155, 0.283, 0.6711], ["Se", "4a", 0.0136, 0.2634, 0.5193], ["Se", "4a", 0.2574, 0.2869, 0.2768]], "relaxed_in": "r²SCAN", "starting_structure": "a measured one from the Crystallography Open Database"}, "ground_state": {"method": "r²SCAN", "program": "dft", "energy_above_hull_meV_per_atom": 0, "magnetic_order": "none"}, "notes_on_the_results": {"notes": ["ε∞ is 9.40 and ε₀ is 15.3, and 1/ε∞ − 1/ε₀, as a mean over directions, is 0.0414. The longitudinal polar modes that screen most lie between 29 and 36 meV.", "Electrons, at a point near k = (0.07, 0.52, −0.02): the conductivity mass is 0.35, and α uses ⟨√m⟩² = 0.54. Summed over the polar modes, α is 0.67, and with a mean phonon of 30 meV the length √(ħ/2mω) is 15.4 Å. The polaron is bound by 20.1 meV, and its mass is 0.41. With the band's anisotropy, the coupling adds to the polaron's mass, to first order, as α = 0.98 would in a round band. By direction and band, the masses run from about 0.14 to 2.8 or more, so one mass stands for them only roughly.", "Holes, at a point near k = (0.39, 0.55, −0.37): the conductivity mass is 0.67, and α uses ⟨√m⟩² = 0.60. Summed over the polar modes, α is 0.69, and with a mean phonon of 30 meV the length √(ħ/2mω) is 14.7 Å. The polaron is bound by 20.7 meV, and its mass is 0.76. Another valley at a point near k = (0, 0.51, 0), 0.11 eV further from the gap, is left out.", "Each band within 0.12 eV of an edge is calculated out to 0.4 Å⁻¹ from it, and interpolated smoothly between the calculated directions. The conductivity mass is from the carriers' mean squared speed in those bands, by Boltzmann's weights. Their kT is set to two fifths of the phonons' energy, so that a parabolic band's current would be carried at that energy.", "For the coupling and the range of masses, a band is taken as a parabola in each direction, which understates α and the polaron's mass where it flattens further out. Where it doesn't reach the phonons' energy, the parabola is fitted where it comes nearest to that, and is rough. In the coupling, a split-off band counts by its Boltzmann factor at 300 K, or is left out if it's over 0.04 eV away and flat in some direction. A polaron's mass is the conductivity mass times the factor that Feynman's whole solution gives for the ellipsoid that best fits its band.", "With so narrow a calculated gap, ε∞ and a light band's mass can be far off, and the polarons' values with them.", "The remaining notes are on the crystal's structure and ground state.", "Learned potentials relaxed some other structures of this formula and put them higher, and DFT didn't calculate them, so one may still be lower.", "At its size, the gap in r²SCAN is typically 20 to 40% too narrow, by our tests, and can be under half the real one."]}, "run_times": {"this_property": ["r²SCAN DFPT Γ-point phonons, permittivity and Born charges with their ground state (8 atoms, 128 k-points, 432-point k-mesh for the density and further k-points of its own for the field's response): 2.6 min on 16 vCPUs (AMD EPYC).", "r²SCAN single point with band energies, 2 runs (8 atoms, 48 k-points): 13 s (bands at 393 k-points) and 15 s (bands at 392 k-points) on 16 vCPUs (AMD EPYC).", "r²SCAN single point with band energies, 4 runs (8 atoms, 48 k-points): from 7 s (bands at 6 k-points) to 9 s (bands at 34 k-points) on 4 vCPUs (AMD EPYC), summing to 31 s.", "Together these used 51 vCPU-minutes."]}}